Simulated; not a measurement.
{"formula": "La2ZnCoO6", "space_group": "R-3", "property": "Bader charges", "method": {"name": "r²SCAN+U (U = 2.3 eV on Co), with Bader's analysis of the density", "program": "our DFT code", "known_error": "In our tests on over 100 crystals, our DFT code's and VASP's mean charges of an element differed by 0.01 e in the median, and by about 0.3 e at most, in perchlorates, where our DFT code's match a calculation with all the electrons."}, "notes": ["A Bader charge is not an oxidation state: in a salt it's usually smaller, and in an alloy it also counts how the atoms share the space.", "Our own script averages the atoms' charges, and gives any maximum of the density on a bond between two like atoms of a non-metal or metalloid to those atoms.", "The remaining notes are on the crystal's structure and ground state.", "In our tests on oxides, the gap in r²SCAN with a U missed measured ones by 0.5 eV on average, and was about as often too wide as too narrow.", "r²SCAN+U can choose the wrong magnetic order, or give one to a crystal that really has none."], "caution": "The crystal's structure or ground state is in some doubt; see the notes after the results.", "structure": {"cell": {"a": 5.52, "c": 13.184}, "sites": [["La", "6c", 0, 0, 0.2507], ["Zn", "3a", 0, 0, 0], ["Co", "3b", 0, 0, 0.5], ["O", "18f", 0.0161, 0.449, 0.2478]], "relaxed_in": "r²SCAN+U (U = 2.3 eV on Co)", "starting_structure": "a calculated one from the Open Quantum Materials Database"}, "values": {"mean_charges_e": {"La": 2.16, "Zn": 1.41, "Co": 1.66, "O": -1.23}, "mean_basin_volumes_Å3": {"La": 17.2, "Zn": 7.8, "Co": 6.5, "O": 11.2}}, "ground_state": {"method": "r²SCAN+U", "program": "our DFT code", "energy_above_hull_meV_per_atom": 0, "magnetic_order": "antiferromagnetic"}, "notes_on_the_results": {"notes": ["The remaining notes are on the crystal's structure and ground state.", "The crystal's relaxation moved far from the starting structure.", "The crystal's relaxation began in space group P-1 with 10 atoms in the primitive cell, and ended within 0.03 Å of the higher symmetry of space group R-3."]}, "run_times": {"this_property": ["Our DFT code, r²SCAN+U single point with Bader charges (20 atoms, 196 k-points, spin-polarised): 68 s on 16 vCPUs (AMD EPYC)."]}}